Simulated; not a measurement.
{"series": "cyclo[C(CHC)CCHCHCH]* → cyclo[C(CHC)CCCHCH]* + H*, on the clean faces of conductors", "what_changes": "the face", "about": "These values are gathered from the members' own records, and the series may have further members that aren't given here. A pair of members is compared in the methods that have both. The methods disagree on it if two put it in opposite orders, each by more than any stated margin, and it's otherwise too close to tell if one is within that margin. Signs are counted likewise. A percentage is null where the mean size is within the margin. Agreement between methods doesn't show that they're right.", "quantities": [{"quantity": "the reaction's energy, in eV", "methods_and_checks": ["Plane-wave PAW DFT. rev-vdW-DF2 made the structures and vibrations, from starts that learned potentials proposed, and r²SCAN+rVV10, optB88-vdW and RPBE are single points on those structures. optB88-vdW is close kin to rev-vdW-DF2, so their agreement shows little, and RPBE has no dispersion, so it binds large fragments too weakly. A star marks what is adsorbed. Each fragment is alone in its cell on a clean face, where a film that grows is crowded and rough. Energies are electronic, with no zero-point energy unless they say so. Against 9 binding energies of H, O and small molecules on Ru, Rh and Ir, derived from measurements, the mean absolute error was 0.33 eV (29% of the mean size) in rev-vdW-DF2, 0.49 (43%) in r²SCAN+rVV10, 0.33 (29%) in optB88-vdW and 0.29 (25%) in RPBE. In rev-vdW-DF2, all of them were too strong. RPBE's error is mostly that of NH₃ and two alkanes, which it binds too weakly or not at all. In rev-vdW-DF2, 7 differences between them of over 0.2 eV (0.61 on average) were 25% off, and 100% had the right sign. So rev-vdW-DF2 missed our pass mark (0.2 eV and 25%, with differences under 50% off and 85% right in sign). Trends between faces are barely tested. No measured case had a halogen, a precursor or a large ligand, or was on Mo or a compound."], "members": [{"member": "Ir(111)", "rev-vdW-DF2": 0.47, "r²SCAN+rVV10": 0.55, "optB88-vdW": 0.32, "RPBE": 0.08}, {"member": "Rh(211)", "rev-vdW-DF2": 0.11, "r²SCAN+rVV10": 0.11, "optB88-vdW": 0.16, "RPBE": 0.15}, {"member": "Ru(0001)", "rev-vdW-DF2": 0.03, "r²SCAN+rVV10": -0.11, "optB88-vdW": 0.09, "RPBE": 0.06}, {"member": "RuAl(100)", "rev-vdW-DF2": 0.33, "r²SCAN+rVV10": 0.39, "optB88-vdW": 0.32, "RPBE": 0.44}], "agreement": {"margin": 0.05, "all methods but RPBE": {"on_each_member's_sign": {"agree": 3, "disagree": 1}, "on_each_pair's_order": {"agree": 5, "disagree": 0, "too_close_to_tell": 1}}, "all methods": {"on_each_member's_sign": {"agree": 3, "disagree": 1}, "on_each_pair's_order": {"agree": 3, "disagree": 2, "too_close_to_tell": 1}}, "r²SCAN+rVV10 against rev-vdW-DF2": {"on_each_member's_sign": {"agree": 3, "disagree": 0, "too_close_to_tell": 1}, "on_each_pair's_order": {"agree": 6, "disagree": 0}, "mean_difference": 0.0, "mean_absolute_difference_as_percent_of_the_mean_size": 29.8, "mean_absolute_difference_in_changes_between_members_as_percent_of_their_mean_size": 46.8}, "optB88-vdW against rev-vdW-DF2": {"on_each_member's_sign": {"agree": 3, "disagree": 0, "too_close_to_tell": 1}, "on_each_pair's_order": {"agree": 5, "disagree": 0, "too_close_to_tell": 1}, "mean_difference": -0.0125, "mean_absolute_difference_as_percent_of_the_mean_size": 28.7, "mean_absolute_difference_in_changes_between_members_as_percent_of_their_mean_size": 44.8}, "RPBE against rev-vdW-DF2": {"on_each_member's_sign": {"agree": 3, "disagree": 0, "too_close_to_tell": 1}, "on_each_pair's_order": {"agree": 3, "disagree": 2, "too_close_to_tell": 1}, "mean_difference": -0.0525, "mean_absolute_difference_as_percent_of_the_mean_size": 60.6, "mean_absolute_difference_in_changes_between_members_as_percent_of_their_mean_size": 98.1}}}, {"quantity": "the barrier, as the rise from the reactants to the highest of them, the top and the products, in eV", "methods_and_checks": ["Plane-wave PAW DFT. rev-vdW-DF2 made the structures and vibrations, from starts that learned potentials proposed, and r²SCAN+rVV10, optB88-vdW and RPBE are single points on those structures. optB88-vdW is close kin to rev-vdW-DF2, so their agreement shows little, and RPBE has no dispersion, so it binds large fragments too weakly. A star marks what is adsorbed. Each fragment is alone in its cell on a clean face, where a film that grows is crowded and rough. Energies are electronic, with no zero-point energy unless they say so. Against 15 barriers of small molecules on Ru, Rh, Ir and NiAl, derived from measurements (three are those of functionals that match molecular beams, one of them RPBE), the mean absolute error was 0.41 eV (46% of the mean size) in rev-vdW-DF2, 0.50 (55%) in r²SCAN+rVV10, 0.35 (39%) in optB88-vdW and 0.16 (18%) in RPBE. On average rev-vdW-DF2 put the 7 from the gas 0.56 eV (77%) too low, the 5 splittings on the surface 0.29 eV (31%) too low and the 3 recombinations 0.28 eV (22%) too high. In rev-vdW-DF2, 29 differences between them of over 0.2 eV (0.87 on average) were 58% off, and 86% had the right sign. So rev-vdW-DF2 missed our pass mark (0.2 eV and 25%, with differences under 50% off and 85% right in sign). RPBE met it. Trends between faces are barely tested. No measured case had a halogen, a precursor or a large ligand, or was on Mo or a silicide."], "members": [{"member": "Ir(111)", "rev-vdW-DF2": 1.09, "r²SCAN+rVV10": 1.16, "optB88-vdW": 1.01, "RPBE": 0.84}, {"member": "Rh(211)", "rev-vdW-DF2": 0.68, "r²SCAN+rVV10": 0.73, "optB88-vdW": 0.75, "RPBE": 0.73}, {"member": "Ru(0001)", "rev-vdW-DF2": 0.65, "r²SCAN+rVV10": 0.57, "optB88-vdW": 0.71, "RPBE": 0.67}, {"member": "RuAl(100)", "rev-vdW-DF2": 1.53, "r²SCAN+rVV10": 1.42, "optB88-vdW": 1.73, "RPBE": 1.63}], "agreement": {"margin": 0.05, "all methods but RPBE": {"on_each_member's_sign": {"agree": 4, "disagree": 0}, "on_each_pair's_order": {"agree": 5, "disagree": 0, "too_close_to_tell": 1}}, "all methods": {"on_each_member's_sign": {"agree": 4, "disagree": 0}, "on_each_pair's_order": {"agree": 5, "disagree": 0, "too_close_to_tell": 1}}, "r²SCAN+rVV10 against rev-vdW-DF2": {"on_each_member's_sign": {"agree": 4, "disagree": 0}, "on_each_pair's_order": {"agree": 5, "disagree": 0, "too_close_to_tell": 1}, "mean_difference": -0.0175, "mean_absolute_difference_as_percent_of_the_mean_size": 7.8, "mean_absolute_difference_in_changes_between_members_as_percent_of_their_mean_size": 22.0}, "optB88-vdW against rev-vdW-DF2": {"on_each_member's_sign": {"agree": 4, "disagree": 0}, "on_each_pair's_order": {"agree": 5, "disagree": 0, "too_close_to_tell": 1}, "mean_difference": 0.0625, "mean_absolute_difference_as_percent_of_the_mean_size": 10.4, "mean_absolute_difference_in_changes_between_members_as_percent_of_their_mean_size": 27.9}, "RPBE against rev-vdW-DF2": {"on_each_member's_sign": {"agree": 4, "disagree": 0}, "on_each_pair's_order": {"agree": 5, "disagree": 0, "too_close_to_tell": 1}, "mean_difference": -0.02, "mean_absolute_difference_as_percent_of_the_mean_size": 10.6, "mean_absolute_difference_in_changes_between_members_as_percent_of_their_mean_size": 35.4}}}]}